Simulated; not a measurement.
{"series": "Core levels after adsorption of InCl3 on hydroxylated SiO₂", "what_changes": "its form and face", "about": "These values are gathered from the members' own records, and the series may have further members that aren't given here. A pair of members is compared in the methods that have both. The methods disagree on it if two put it in opposite orders, each by more than any stated margin, and it's otherwise too close to tell if one is within that margin. Signs are counted likewise. A percentage is null where the mean size is within the margin. Agreement between methods doesn't show that they're right.", "quantities": [{"quantity": "In 3d5/2 binding energy from the clean face's vacuum level, in eV", "methods_and_checks": ["Plane-wave PAW DFT in VASP 6.6.1, as the difference of total energies with and without a core hole, corrected on a surface for the hole's periodic images. Each functional takes the same structure, which r²SCAN+rVV10 in our DFT code relaxed, mostly from a learned potential's proposal. Each element's binding energies are tied to one measured line, so the functionals' agreement on their size shows little, and it's their changes between members that test them. The runs have a frozen core, and on our test molecules r²SCAN's 2p shifts of Al, Si, P and S were on average 6 to 7% larger than all-electron PySCF's, by up to 0.6 eV, and some metals' were off by as large a share or more. A small shift whose initial- and final-state parts nearly cancel can be off by a larger one. A member with unlike atoms of an element gives the sort that its note names. Unless the quantity names an element, that atom can be of another element from one member to the next, as the one that binds comes first. Outside metals each face has its own zero, its vacuum level, so a change of binding energy between faces includes that of their potentials, and spectra wouldn't show it as it stands. Members can differ in their site and coverage, and their own records have the known errors."], "members": [{"member": "α-quartz SiO₂(0001) with 9.7 geminal silanols per nm²", "note": "3d5/2 of In in InCl3, bonded to 3 Cl, and to O of the surface; its sort is unchecked against measurements", "r²SCAN": 451.68, "HSE06": 451.71, "PBEsol": 451.51}, {"member": "α-cristobalite SiO₂(101) with 4.9 single silanols per nm²", "note": "3d5/2 of In in InCl3, bonded to 3 Cl, and to O of the surface; its sort is unchecked against measurements", "r²SCAN": 451.85, "HSE06": 451.89, "PBEsol": 451.69}, {"member": "amorphous SiO₂ with 4.1 OH per nm²", "note": "3d5/2 of In in InCl3, bonded to 3 Cl, and to O of the surface; its sort is unchecked against measurements", "r²SCAN": 451.75, "HSE06": 451.79, "PBEsol": 451.57}], "agreement": {"margin": 0.1, "all methods": {"on_each_member's_sign": {"agree": 3, "disagree": 0}, "on_each_pair's_order": {"agree": 1, "disagree": 0, "too_close_to_tell": 2}}, "HSE06 against r²SCAN": {"on_each_member's_sign": {"agree": 3, "disagree": 0}, "on_each_pair's_order": {"agree": 1, "disagree": 0, "too_close_to_tell": 2}, "mean_difference": 0.0367, "mean_absolute_difference_as_percent_of_the_mean_size": 0.0, "mean_absolute_difference_in_changes_between_members_as_percent_of_their_mean_size": 5.9}, "PBEsol against r²SCAN": {"on_each_member's_sign": {"agree": 3, "disagree": 0}, "on_each_pair's_order": {"agree": 1, "disagree": 0, "too_close_to_tell": 2}, "mean_difference": -0.17, "mean_absolute_difference_as_percent_of_the_mean_size": 0.0, "mean_absolute_difference_in_changes_between_members_as_percent_of_their_mean_size": 11.8}}}, {"quantity": "shift from free InCl3's In bonded to 3 Cl, in eV", "methods_and_checks": ["Plane-wave PAW DFT in VASP 6.6.1, as the difference of total energies with and without a core hole, corrected on a surface for the hole's periodic images. Each functional takes the same structure, which r²SCAN+rVV10 in our DFT code relaxed, mostly from a learned potential's proposal. Each element's binding energies are tied to one measured line, so the functionals' agreement on their size shows little, and it's their changes between members that test them. The runs have a frozen core, and on our test molecules r²SCAN's 2p shifts of Al, Si, P and S were on average 6 to 7% larger than all-electron PySCF's, by up to 0.6 eV, and some metals' were off by as large a share or more. A small shift whose initial- and final-state parts nearly cancel can be off by a larger one. A member with unlike atoms of an element gives the sort that its note names. Unless the quantity names an element, that atom can be of another element from one member to the next, as the one that binds comes first. Outside metals each face has its own zero, its vacuum level, so a change of binding energy between faces includes that of their potentials, and spectra wouldn't show it as it stands. Members can differ in their site and coverage, and their own records have the known errors."], "members": [{"member": "α-quartz SiO₂(0001) with 9.7 geminal silanols per nm²", "note": "3d5/2 of In in InCl3, bonded to 3 Cl, and to O of the surface; counted from free InCl3's In bonded to 3 Cl; its sort is unchecked against measurements", "r²SCAN": -1.62, "HSE06": -1.63, "PBEsol": -1.65}, {"member": "α-cristobalite SiO₂(101) with 4.9 single silanols per nm²", "note": "3d5/2 of In in InCl3, bonded to 3 Cl, and to O of the surface; counted from free InCl3's In bonded to 3 Cl; its sort is unchecked against measurements", "r²SCAN": -1.45, "HSE06": -1.45, "PBEsol": -1.46}, {"member": "amorphous SiO₂ with 4.1 OH per nm²", "note": "3d5/2 of In in InCl3, bonded to 3 Cl, and to O of the surface; counted from free InCl3's In bonded to 3 Cl; its sort is unchecked against measurements", "r²SCAN": -1.54, "HSE06": -1.55, "PBEsol": -1.58}], "agreement": {"margin": 0.1, "all methods": {"on_each_member's_sign": {"agree": 3, "disagree": 0}, "on_each_pair's_order": {"agree": 1, "disagree": 0, "too_close_to_tell": 2}}, "HSE06 against r²SCAN": {"on_each_member's_sign": {"agree": 3, "disagree": 0}, "on_each_pair's_order": {"agree": 1, "disagree": 0, "too_close_to_tell": 2}, "mean_difference": -0.00667, "mean_absolute_difference_as_percent_of_the_mean_size": 0.4, "mean_absolute_difference_in_changes_between_members_as_percent_of_their_mean_size": 5.9}, "PBEsol against r²SCAN": {"on_each_member's_sign": {"agree": 3, "disagree": 0}, "on_each_pair's_order": {"agree": 1, "disagree": 0, "too_close_to_tell": 2}, "mean_difference": -0.0267, "mean_absolute_difference_as_percent_of_the_mean_size": 1.7, "mean_absolute_difference_in_changes_between_members_as_percent_of_their_mean_size": 17.6}}}, {"quantity": "Cl 2p3/2 binding energy from the clean face's vacuum level, in eV", "methods_and_checks": ["Plane-wave PAW DFT in VASP 6.6.1, as the difference of total energies with and without a core hole, corrected on a surface for the hole's periodic images. Each functional takes the same structure, which r²SCAN+rVV10 in our DFT code relaxed, mostly from a learned potential's proposal. Each element's binding energies are tied to one measured line, so the functionals' agreement on their size shows little, and it's their changes between members that test them. The runs have a frozen core, and on our test molecules r²SCAN's 2p shifts of Al, Si, P and S were on average 6 to 7% larger than all-electron PySCF's, by up to 0.6 eV, and some metals' were off by as large a share or more. A small shift whose initial- and final-state parts nearly cancel can be off by a larger one. A member with unlike atoms of an element gives the sort that its note names. Unless the quantity names an element, that atom can be of another element from one member to the next, as the one that binds comes first. Outside metals each face has its own zero, its vacuum level, so a change of binding energy between faces includes that of their potentials, and spectra wouldn't show it as it stands. Members can differ in their site and coverage, and their own records have the known errors."], "members": [{"member": "α-quartz SiO₂(0001) with 9.7 geminal silanols per nm²", "note": "2p3/2 of Cl in InCl3, bonded to In; its sort is unchecked against measurements", "r²SCAN": 204.54, "HSE06": 204.53, "PBEsol": 204.54}, {"member": "α-cristobalite SiO₂(101) with 4.9 single silanols per nm²", "note": "2p3/2 of Cl in InCl3, bonded to In; its sort is unchecked against measurements", "r²SCAN": 204.89, "HSE06": 204.89, "PBEsol": 204.91}, {"member": "amorphous SiO₂ with 4.1 OH per nm²", "note": "2p3/2 of Cl in InCl3, bonded to In; the mean of 2 at 204.67 and 1 at 204.97 in r²SCAN; its sort is unchecked against measurements", "r²SCAN": 204.77, "HSE06": 204.77, "PBEsol": 204.76}], "agreement": {"margin": 0.1, "all methods": {"on_each_member's_sign": {"agree": 3, "disagree": 0}, "on_each_pair's_order": {"agree": 3, "disagree": 0}}, "HSE06 against r²SCAN": {"on_each_member's_sign": {"agree": 3, "disagree": 0}, "on_each_pair's_order": {"agree": 3, "disagree": 0}, "mean_difference": -0.00333, "mean_absolute_difference_as_percent_of_the_mean_size": 0.0, "mean_absolute_difference_in_changes_between_members_as_percent_of_their_mean_size": 2.9}, "PBEsol against r²SCAN": {"on_each_member's_sign": {"agree": 3, "disagree": 0}, "on_each_pair's_order": {"agree": 3, "disagree": 0}, "mean_difference": 0.00333, "mean_absolute_difference_as_percent_of_the_mean_size": 0.0, "mean_absolute_difference_in_changes_between_members_as_percent_of_their_mean_size": 8.6}}}, {"quantity": "shift from free InCl3's Cl bonded to In, in eV", "methods_and_checks": ["Plane-wave PAW DFT in VASP 6.6.1, as the difference of total energies with and without a core hole, corrected on a surface for the hole's periodic images. Each functional takes the same structure, which r²SCAN+rVV10 in our DFT code relaxed, mostly from a learned potential's proposal. Each element's binding energies are tied to one measured line, so the functionals' agreement on their size shows little, and it's their changes between members that test them. The runs have a frozen core, and on our test molecules r²SCAN's 2p shifts of Al, Si, P and S were on average 6 to 7% larger than all-electron PySCF's, by up to 0.6 eV, and some metals' were off by as large a share or more. A small shift whose initial- and final-state parts nearly cancel can be off by a larger one. A member with unlike atoms of an element gives the sort that its note names. Unless the quantity names an element, that atom can be of another element from one member to the next, as the one that binds comes first. Outside metals each face has its own zero, its vacuum level, so a change of binding energy between faces includes that of their potentials, and spectra wouldn't show it as it stands. Members can differ in their site and coverage, and their own records have the known errors."], "members": [{"member": "α-quartz SiO₂(0001) with 9.7 geminal silanols per nm²", "note": "2p3/2 of Cl in InCl3, bonded to In; counted from free InCl3's Cl bonded to In; its sort is unchecked against measurements", "r²SCAN": -1.38, "HSE06": -1.4, "PBEsol": -1.42}, {"member": "α-cristobalite SiO₂(101) with 4.9 single silanols per nm²", "note": "2p3/2 of Cl in InCl3, bonded to In; counted from free InCl3's Cl bonded to In; its sort is unchecked against measurements", "r²SCAN": -1.03, "HSE06": -1.03, "PBEsol": -1.05}, {"member": "amorphous SiO₂ with 4.1 OH per nm²", "note": "2p3/2 of Cl in InCl3, bonded to In; the mean of 2 at -1.26 and 1 at -0.95 in r²SCAN; counted from free InCl3's Cl bonded to In; its sort is unchecked against measurements", "r²SCAN": -1.16, "HSE06": -1.15, "PBEsol": -1.2}], "agreement": {"margin": 0.1, "all methods": {"on_each_member's_sign": {"agree": 3, "disagree": 0}, "on_each_pair's_order": {"agree": 3, "disagree": 0}}, "HSE06 against r²SCAN": {"on_each_member's_sign": {"agree": 3, "disagree": 0}, "on_each_pair's_order": {"agree": 3, "disagree": 0}, "mean_difference": -0.00333, "mean_absolute_difference_as_percent_of_the_mean_size": 0.8, "mean_absolute_difference_in_changes_between_members_as_percent_of_their_mean_size": 8.6}, "PBEsol against r²SCAN": {"on_each_member's_sign": {"agree": 3, "disagree": 0}, "on_each_pair's_order": {"agree": 3, "disagree": 0}, "mean_difference": -0.0333, "mean_absolute_difference_as_percent_of_the_mean_size": 2.8, "mean_absolute_difference_in_changes_between_members_as_percent_of_their_mean_size": 5.7}}}, {"quantity": "shift from the substrate's own line, of a surface atom that the species has changed, in eV", "methods_and_checks": ["Plane-wave PAW DFT in VASP 6.6.1, as the difference of total energies with and without a core hole, corrected on a surface for the hole's periodic images. Each functional takes the same structure, which r²SCAN+rVV10 in our DFT code relaxed, mostly from a learned potential's proposal. Each element's binding energies are tied to one measured line, so the functionals' agreement on their size shows little, and it's their changes between members that test them. The runs have a frozen core, and on our test molecules r²SCAN's 2p shifts of Al, Si, P and S were on average 6 to 7% larger than all-electron PySCF's, by up to 0.6 eV, and some metals' were off by as large a share or more. A small shift whose initial- and final-state parts nearly cancel can be off by a larger one. A member with unlike atoms of an element gives the sort that its note names. Unless the quantity names an element, that atom can be of another element from one member to the next, as the one that binds comes first. Outside metals each face has its own zero, its vacuum level, so a change of binding energy between faces includes that of their potentials, and spectra wouldn't show it as it stands. Members can differ in their site and coverage, and their own records have the known errors."], "members": [{"member": "α-quartz SiO₂(0001) with 9.7 geminal silanols per nm²", "note": "1s of surface O bonded to H and Si, and to In of the species; its sort is unchecked against measurements", "r²SCAN": 0.79, "HSE06": 0.81, "PBEsol": 0.71}, {"member": "α-cristobalite SiO₂(101) with 4.9 single silanols per nm²", "note": "1s of surface O bonded to H and Si, and to In of the species; its sort is unchecked against measurements", "r²SCAN": 1.47, "HSE06": 1.49, "PBEsol": 1.37}, {"member": "amorphous SiO₂ with 4.1 OH per nm²", "note": "1s of surface O bonded to H and Si, and to In of the species; its sort is unchecked against measurements", "r²SCAN": 0.85, "HSE06": 0.89, "PBEsol": 0.78}], "agreement": {"margin": 0.1, "all methods": {"on_each_member's_sign": {"agree": 3, "disagree": 0}, "on_each_pair's_order": {"agree": 2, "disagree": 0, "too_close_to_tell": 1}}, "HSE06 against r²SCAN": {"on_each_member's_sign": {"agree": 3, "disagree": 0}, "on_each_pair's_order": {"agree": 2, "disagree": 0, "too_close_to_tell": 1}, "mean_difference": 0.0267, "mean_absolute_difference_as_percent_of_the_mean_size": 2.6, "mean_absolute_difference_in_changes_between_members_as_percent_of_their_mean_size": 2.9}, "PBEsol against r²SCAN": {"on_each_member's_sign": {"agree": 3, "disagree": 0}, "on_each_pair's_order": {"agree": 2, "disagree": 0, "too_close_to_tell": 1}, "mean_difference": -0.0833, "mean_absolute_difference_as_percent_of_the_mean_size": 8.0, "mean_absolute_difference_in_changes_between_members_as_percent_of_their_mean_size": 4.4}}}]}